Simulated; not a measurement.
{"formula": "Ba4Zr3TiO12", "space_group": "I4mm", "property": "second-order optical susceptibility", "method": {"name": "r²SCAN perturbation theory to third order, for the electrons at low frequency with the ions held", "program": "The DFT code, with our own scripts for the figures over directions", "known_error": "In our tests on 17 crystals with gaps over 1.5 eV in r²SCAN, a main entry was typically 15% from the one measured with infrared light and at worst 3 times it, in NaNO₂, and small entries were far rougher."}, "notes": ["The response has local fields but no excitons, and keeps r²SCAN's own gap, which is about 3.1 eV on its k-mesh, though a mesh can miss the band edges.", "d is half of χ⁽²⁾, in Voigt's notation with x, y and z along a, b and c. Symmetry, and Kleinman's at low frequency, gives the entries that aren't listed, and all change sign in the inverted crystal.", "A powder's d is Kurtz and Perry's root mean square over orientations, which ignores phase matching. The largest d is a size, without its sign.", "Miller's ratio is the powder's d over the cube of the mean linear susceptibility.", "The remaining notes are on the crystal's structure and ground state.", "In a wide-gap oxide of Ti, V, Nb, Ta, Mo or W, the gap in r²SCAN is typically 0 to 15% below the measured edge of absorption, by our tests."], "caution": "Some of these results are doubtful; see the notes after them.", "structure": {"cell": {"a": 8.302, "c": 8.323}, "sites": [["Ba", "8c", 0.2495, 0.2495, 0], ["Zr", "2a", 0, 0, 0.2465], ["Zr", "4b", 0, 0.5, 0.2521], ["Ti", "2a", 0, 0, 0.7446], ["O", "2a", 0, 0, -0.0012], ["O", "2a", 0, 0, 0.5141], ["O", "4b", 0, 0.5, 0.0032], ["O", "8d", 0.2421, 0, 0.7533], ["O", "8d", 0.25, 0, 0.2558]], "relaxed_in": "r²SCAN", "starting_structure": "an ordered model of a disordered alloy, made by putting other elements into a structure from the Materials Project or the Crystallography Open Database and relaxing it with the learned potential PET-OMat"}, "values": {"powder_d_pm_per_V": 1.89, "largest_d_with_pump_and_harmonic_polarised_alike_pm_per_V": 2.39, "light_polarised_for_that_d": "at θ = 27° from z, at any φ", "d_pm_per_V": {"d33": 2.31, "d31": 1.37}, "refractive_indices_for_light_polarised": {"across c": 2.187, "along c": 2.176}, "miller_ratio_pm_per_V": 0.035}, "ground_state": {"method": "r²SCAN", "program": "dft", "energy_above_hull_meV_per_atom": 10, "magnetic_order": "none"}, "notes_on_the_results": {"notes": ["A vibration at Γ is imaginary, at 68i cm⁻¹, so in r²SCAN the crystal would distort, unless zero-point motion or heat holds it. The values are for the structure as it stands."]}, "run_times": {"this_property": ["r²SCAN DFPT Raman tensors and χ⁽²⁾ with their ground state (20 atoms, 3×3×3 k-mesh, 3×3×3 k-mesh for the density and further k-points of its own for the field's response): 2.2 min on 16 vCPUs (AMD EPYC)."]}}